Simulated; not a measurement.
{"formula": "CuZn4(TeO3)4Cl2", "space_group": "P-1", "property": "effective masses", "method": {"name": "r²SCAN without spin–orbit coupling or phonons, as the bare bands' conductivity masses, averaged over each edge's carriers at 300 K", "program": "The DFT code and BoltzTraP2 26.3.1"}, "notes": ["A carrier's mass is the harmonic mean over directions.", "The distance to the next band is the least at one k-point, among the states within 0.1 eV of the edge.", "The moments are held in their order, which a real crystal may have lost at 300 K. Another order, even of nearly the same energy, can halve or double a heavy mass.", "Values are capped at 50 mₑ. A heavier mass is only rough, and the interpolation's noise can make it far too light.", "The remaining notes are on the crystal's structure and ground state.", "r²SCAN can choose the wrong magnetic order, or give one to a crystal that really has none."], "caution": "Some of these results are doubtful; see the notes after them.", "structure": {"cell": {"a": 5.207, "b": 8.276, "c": 9.524, "alpha": 101.7, "beta": 102.95, "gamma": 103.5}, "sites": [["Cu", "1a", 0, 0, 0], ["Zn", "2i", 0.0535, 0.9039, 0.3291], ["Zn", "2i", 0.4942, 0.6415, 0.3798], ["Te", "2i", 0.0872, 0.7135, 0.5959], ["Te", "2i", 0.4487, 0.8066, 0.0698], ["Cl", "2i", 0.2238, 0.4003, 0.1679], ["O", "2i", 0.1398, 0.141, 0.4367], ["O", "2i", 0.2059, 0.9094, 0.1522], ["O", "2i", 0.2348, 0.4678, 0.5268], ["O", "2i", 0.2336, 0.7625, 0.4362], ["O", "2i", 0.2689, 0.9851, 0.8968], ["O", "2i", 0.3488, 0.2242, 0.7514]], "relaxed_in": "r²SCAN", "starting_structure": "a calculated one from the Open Quantum Materials Database"}, "values": {"electron_mass_mₑ": 32, "electron_masses_by_direction_mₑ": {"at 3° from a": 13, "at 16° from b": "over 50", "at 2° from the normal to the ab plane": "over 50"}, "electron_density_of_states_mass_mₑ": 11, "effective_density_of_conduction_states_at_300_K_per_cm3": 9.6e+20, "distance_to_the_next_conduction_band_of_its_spin_eV": 1.94, "hole_mass_mₑ": 13, "hole_masses_by_direction_mₑ": {"at 19° from a": 6.7, "at 18° from [111]": 14, "at 21° from [01−1]": "over 50"}, "hole_density_of_states_mass_mₑ": 8.3, "effective_density_of_valence_states_at_300_K_per_cm3": 5.9e+20, "distance_to_the_next_valence_band_of_its_spin_eV": 0.23}, "ground_state": {"method": "r²SCAN", "program": "dft", "energy_above_hull_meV_per_atom": 0, "magnetic_order": "antiferromagnetic"}, "notes_on_the_results": {"notes": ["Electrons: 13.2 mₑ at 3° from a, 100 at 16° from b and 140 at 2° from the normal to the ab plane, with a harmonic mean of 32.2. Their density-of-states mass, with all bands and valleys, is 11.4 mₑ. At the edge's own wavevector, the next band of its spin lies 2.21 eV higher. Among the states within 0.1 eV of the edge, that vertical distance falls to about 1.94 eV.", "Holes: 6.67 mₑ at 19° from a, 14.5 at 18° from [111] and 72 at 21° from [01−1], with a harmonic mean of 12.9. Their density-of-states mass, with all bands and valleys, is 8.25 mₑ. At the edge's own wavevector, the next band of its spin lies 0.37 eV lower. Among the states within 0.1 eV of the edge, that vertical distance falls to about 0.23 eV.", "The gap of these bands, 1.81 eV, is well under HSE06's, 3.78, but HSE06 can overstate the gaps of such compounds, so either may be the nearer.", "The magnetic cell is twice as large as the crystal's primitive cell. That folds the bands, so the next band can be the same one, brought from another wavevector.", "The remaining notes are on the crystal's structure and ground state.", "Without a U, the gap in r²SCAN of a compound with moments on an open d shell can be several times too narrow."], "on_the_method": {"known_error": "We have no test on magnets or on bands as narrow as its electrons' and holes', whose masses depend strongly on the functional, and whose real carriers often hop as small polarons."}}, "run_times": {"this_property": ["r²SCAN single point with band energies, 7 runs (46 atoms, 64 k-points, spin-polarised): from 2.0 min (bands at 42 k-points) to 5.6 min (bands at 140 k-points) on 16 vCPUs (Intel Xeon), summing to 29 min.", "BoltzTraP2, band interpolation and Boltzmann transport (46 atoms, 12 bands, 281 irreducible k-points): 4 s on 4 vCPUs (AMD EPYC).", "Together these used 7.6 vCPU-hours."]}}